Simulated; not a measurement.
{"formula": "Sc6NiCu5", "space_group": "Cmmm", "property": "plasma frequency and Fermi velocity", "method": {"name": "r²SCAN", "program": "The DFT code and BoltzTraP2 26.3.1", "known_error": "In our tests on 28 metals, its plasma frequencies missed the measured ones by 13% in the median and were mostly too high, most of all in the magnets Fe and FeSn, at 1.7 and 2.6 times the measured."}, "notes": ["BoltzTraP2 interpolated the bands from 9255 irreducible k-points. The sums over the Fermi surface are at 300 K, without spin–orbit coupling. The plasma frequency is Drude's, unscreened. All electrons are taken to have one mean free path λ, which isn't calculated. Correlations that make electrons heavier are left out."], "values": {"plasma_frequency_eV": 4.65, "rms_fermi_velocity_1e5_m_per_s": 4.76, "resistivity_times_mean_free_path_1e-16_ohm_m2": 11.4, "lowest_plasma_frequency_eV": 4.33, "highest_plasma_frequency_eV": 5.1, "resistivity_times_mean_free_path_along_best_axis_1e-16_ohm_m2": 9.89, "resistivity_times_mean_free_path_along_worst_axis_1e-16_ohm_m2": 12.8}, "structure": {"cell": {"a": 4.551, "b": 13.652, "c": 6.456}, "sites": [["Sc", "4k", 0, 0, 0.2458], ["Sc", "8n", 0, 0.3353, 0.2479], ["Ni", "2b", 0.5, 0, 0], ["Cu", "2c", 0.5, 0, 0.5], ["Cu", "4i", 0, 0.1665, 0], ["Cu", "4j", 0, 0.1667, 0.5]], "relaxed_in": "r²SCAN", "starting_structure": "a calculated one from the Alexandria database"}, "ground_state": {"method": "r²SCAN", "program": "dft", "energy_above_hull_meV_per_atom": 0, "magnetic_order": "none"}, "notes_on_the_results": {"notes": ["The plasma frequency is 5.10 eV along c, 4.48 along a and 4.33 along b, with a root mean square of 4.65. On their own k-mesh, these sums have 0.61 states per eV and atom at the Fermi level.", "The resistivity times λ is 9.89 × 10⁻¹⁶ Ω m² along c, 11.9 along a and 12.8 along b, with a harmonic mean of 11.4."]}, "run_times": {"this_property": ["r²SCAN single point with band energies, 25 runs (12 atoms, 216 k-points): from 11 s (bands at 80 k-points) to 36 s (bands at 841 k-points) on 16 vCPUs (AMD EPYC), summing to 10 min.", "BoltzTraP2, band interpolation and Boltzmann transport, 4 runs (12 atoms, 10 bands): from 6 s (80 irreducible k-points) to 12 s (1,222 irreducible k-points) on 4 vCPUs (AMD EPYC), summing to 32 s.", "BoltzTraP2, band interpolation and Boltzmann transport, 2 runs (12 atoms, 10 bands): 39 s (3,381 irreducible k-points) and 5.3 min (9,255 irreducible k-points) on 32 vCPUs (AMD EPYC).", "Together these used 6.0 vCPU-hours."]}}